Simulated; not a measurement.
{"formula": "CsHgN", "space_group": "C2/m", "property": "electric field gradients and quadrupole couplings", "method": {"name": "r²SCAN+rVV10", "program": "dft", "known_error": "In our tests on 74 crystals, none a known magnet or with a U, 83 quadrupole couplings lay typically 10% from the measured ones, but small ones can be far off, and in four salts with nearly degenerate d orbitals Fe's Mössbauer splittings were mostly 1.6 to 3 times too large."}, "notes": ["The gradients are for atoms at rest. Vzz is the tensor's principal value of largest size. A coupling is the size of eQVzz/h, for the isotope's tabulated quadrupole moment Q (Stone, IAEA, INDC(NDS)-0833, 2021). The gradients are calculated with harder PAW data than usual, which can change the gradients at elements other than Hg by about a tenth.", "Spin–orbit coupling is left out, which can move the gradients at and beside Hg. In our tests it moved some heavy elements' by next to nothing, and Bi's in Bi₂Se₃ by over half.", "The gradients are those of the magnetic state, whose order, uneven filling of the orbitals or slight distortion can give a site a gradient or an asymmetry that the structure's symmetry forbids. Where it makes a site's atoms differ, the largest is given. An NQR line leaves out the hyperfine field of that order, which would split it."], "caution": "Some of these results are doubtful; see the notes after them.", "values": {"sites": {"Cs": {"Vzz_1e21_V_per_m2": -5.66, "asymmetry": 0.17, "isotope": "133Cs", "quadrupole_coupling_size_MHz": 0.47, "highest_NQR_line_MHz": 0.1}, "N": {"Vzz_1e21_V_per_m2": -6.69, "asymmetry": 1.0, "isotope": "14N", "quadrupole_coupling_size_MHz": 3.31, "highest_NQR_line_MHz": 3.31}}}, "structure": {"cell": {"a": 8.682, "b": 5.137, "c": 9.138, "beta": 103.75}, "sites": [["Cs", "4i", 0.0739, 0, 0.2893], ["Hg", "4i", 0.331, 0, 1.0001], ["N", "4i", 0.4336, 0, 0.4703]], "relaxed_in": "r²SCAN+rVV10", "starting_structure": "a calculated one from the Alexandria database"}, "ground_state": {"method": "r²SCAN+rVV10", "program": "dft", "energy_above_hull_meV_per_atom": 55, "magnetic_order": "ferromagnetic", "kind_of_order_is_decided_in_this_method": false}, "notes_on_the_results": {"notes": ["At Cs and N, a coarser mesh of k-points may change the gradient by up to a quarter, or by 0.04 × 10²¹ V/m² where it is small.", "Where the asymmetry is near 1, Vzz's sign and axis say little.", "The remaining notes are on the crystal's structure and ground state.", "The magnetic order is undecided, since a rougher run with opposed spins, which are slight within the atomic spheres, ended near or below parallel spins and wasn't followed up. DFT often gives a metal weak moments that the real one lacks, so this one's may not be real."]}, "run_times": {"this_property": ["r²SCAN+rVV10 single point with electric field gradients, 2 runs (6 atoms, spin-polarised, 800 eV cutoff): 2.6 min (1,014 k-points) and 3.8 min (2,048 k-points) on 16 vCPUs (Intel Xeon)."]}}